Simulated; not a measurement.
{"formula": "KAgSO4", "space_group": "P6_3", "property": "spin–orbit splittings at the band edges", "method": {"name": "r²SCAN with spin–orbit coupling", "program": "dft", "known_error": "In our tests on 11 semiconductors with no atom heavier than tellurium, r²SCAN's split-off energies were typically 5% under the measured ones (in Carrier and Wei, arXiv:cond-mat/0403409), while its gaps are usually too narrow, and its spin splittings have had only one test against measurement (Sakano et al., arXiv:1205.3005)."}, "notes": ["The bands, and so the gap, were made self-consistent with spin–orbit coupling, with no atom moved.", "Coordinates of k are in the reciprocal axes of the conventional cell.", "The remaining notes are on the crystal's structure and ground state.", "r²SCAN puts Cu's and Ag's filled d levels too high, so such a compound's gap is typically 0.8 to 1.5 eV too narrow, and can close."], "values": {"r²SCAN_gap_without_the_coupling_eV": 3.11, "r²SCAN_gap_with_the_coupling_eV": 3.07, "valence_top_at": "near k = (0.06, 0.46, 0)", "conduction_bottom_at": "Γ", "valence_spin_splitting_meV": 3, "conduction_spin_splitting_meV": 0, "conduction_spin_splitting_coefficient_α_eV_Å": "under 0.05"}, "structure": {"cell": {"a": 5.429, "c": 8.871}, "sites": [["K", "2a", 0, 0, 0], ["Ag", "2b", "1/3", "2/3", 0.2646], ["S", "2b", "1/3", "2/3", 0.7022], ["O", "2b", "1/3", "2/3", 0.5361], ["O", "6c", 0.115, 0.7338, 0.7586]], "relaxed_in": "r²SCAN", "starting_structure": "a calculated one from the Open Quantum Materials Database"}, "ground_state": {"method": "r²SCAN", "program": "dft", "energy_above_hull_meV_per_atom": 29, "magnetic_order": "none"}, "notes_on_the_results": {"notes": ["Without the coupling, neither edge is a threefold level that lies clear of the other bands, so no split-off energy is given.", "Spins at the valence edge: the band's two branches lie 2.9 meV apart. The edge lies 0.074 Å⁻¹ from M, where time reversal makes them meet, and 4.5 meV higher than the band there. That is more than the splitting, so the edge has been moved by something else, and no linear coefficient describes it. Close to M the band's branches part by 2αk, with α of 0.11 eV Å along [0 1 0] and next to nothing across it, which doesn't count as the edge's.", "Spins at the conduction edge: the band's two branches lie within 1 meV of each other. Near Γ they have no splitting that is linear in k, or one with a coefficient under 0.05 eV Å. The fit gives about 0.018, which is too small to be resolved here."]}, "run_times": {"this_property": ["r²SCAN+SOC single point with band energies (14 atoms, 75 k-points, with a search for the band edges over many further k-points): 48 s on 16 vCPUs (Intel Xeon)."]}}